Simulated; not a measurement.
{"formula": "Al6Ge5", "space_group": "R-3c", "property": "surface energy and band edges", "of": {"face": "(0 1 -1 2)", "termination": "Al, with Ge at 0.47 Å beneath it as cut"}, "method": {"name": "r²SCAN on a slab, with HSE06 for the band edges that are marked so", "program": "dft", "known_error": "In our tests on ten faces, ionisation energies were on average 0.4 eV off in HSE06 and 0.8 in r²SCAN, and up to 1.1 and 1.7 too low (MgO), and seven faces' affinities 0.3 and 0.4 eV off on average, and up to 0.9 and 1.2; the surface energy is untested."}, "notes": ["The band edges are the crystal's own, and leave out the face's states in the gap.", "The cut breaks 13.7 Al–Ge (2.50 to 2.63 Å) and 2.3 Al–Al (2.76 Å) bonds per nm², besides 4.6 Al–Al (3.22 Å) contacts, for the two new faces together.", "The slab is bare and stoichiometric. A learned potential (PET-OMat) chose its cut and starting positions, from which r²SCAN relaxed it, with its middle held. A reconstruction may have been missed."], "caution": "Some of these results are doubtful; see the notes after them.", "values": {"surface_energy_J_per_m2": 0.71, "ionisation_energy_eV": 4.85, "electron_affinity_eV": 4.17, "ionisation_energy_hse06_eV": 4.91, "electron_affinity_hse06_eV": 4.08, "gap_at_face_eV": 0.53, "filled_surface_states_above_valence_top_eV": 0.15, "tensile_surface_stress_averaged_over_directions_N_per_m": 0.6, "outer_atoms_move_out_from_slab_middle_A": {"Al": -0.87}}, "structure": {"cell": {"a": 11.455, "c": 11.666}, "sites": [["Al", "36f", 0.0763, 0.2389, 0.4091], ["Ge", "12c", 0, 0, 0.1436], ["Ge", "18e", 0.35, 0, 0.25]], "relaxed_in": "r²SCAN", "starting_structure": "a calculated one from the Materials Project", "slab": {"atoms": 88, "thickness_A": 20.1, "surface_cell": {"a": 7.67, "b": 11.46, "gamma": 90.0}}}, "ground_state": {"method": "r²SCAN", "program": "dft", "energy_above_hull_meV_per_atom": 47, "magnetic_order": "none"}, "notes_on_the_results": {"notes": ["Relaxing forms new Al–Ge bonds of 2.51 Å in place of severed ones.", "It moves Al atoms by up to 1.8 Å, so the values are of a face that has rearranged, and may no longer end as it was cut.", "The remaining notes are on the crystal's structure and ground state.", "At its size, the gap in r²SCAN is typically 20 to 40% too narrow, by our tests, and can be under half the real one."]}, "run_times": {"this_property": ["The learned potential PET-OMat, first guess at the structure, which DFT may not use (22 atoms): 9 s on 4 vCPUs (AMD EPYC).", "The learned potential PET-OMat, screening and relaxations of candidate slabs, 4 runs: from 48 s (at most 128 atoms, 1 face) to 9.1 min (at most 128 atoms, 12 faces) on 16 vCPUs, summing to 16 min.", "r²SCAN relaxation in a fixed cell, 8 runs (cell with vacuum): from 1.9 min (66 atoms, 4 k-points, 8 steps) to 8.8 min (44 atoms, 25 k-points, 17 steps) on 16 vCPUs, summing to 38 min.", "r²SCAN single point, 11 runs: from 21 s (22 atoms, 425 k-points) to 3.9 min (66 atoms, 64 k-points, cell with vacuum) on 16 vCPUs, summing to 13 min.", "r²SCAN single point, 2 runs (22 atoms): 11 s (81 k-points) and 25 s (84 k-points) on 4 vCPUs (AMD EPYC).", "r²SCAN single point with band energies (88 atoms, 12 k-points, bands at 14 k-points, cell with vacuum): 4.8 min on 16 vCPUs (Intel Xeon).", "r²SCAN single point with band energies (22 atoms, 54 k-points, bands at 1 k-point): 13 s on 4 vCPUs (AMD EPYC).", "HSE06 single point with band energies (22 atoms, 54 k-points, bands at 6 k-points): 5.9 min on 16 vCPUs (Intel Xeon).", "HSE06 single point (66 atoms, 6 k-points, cell with vacuum): 24 min on 32 vCPUs (AMD EPYC).", "HSE06 single point, 2 runs (cell with vacuum): 13 min (66 atoms, 4 k-points) and 53 min (44 atoms, 9 k-points) on 16 vCPUs.", "Together these used 51 vCPU-hours.", "These runs were for 3 cuts of its faces together."]}}